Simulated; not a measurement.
{"formula": "Ca3MgSn", "space_group": "Cmcm", "property": "orbital make-up of the electronic states", "method": {"name": "r²SCAN, with Löwdin's projections of the states", "program": "our DFT code", "known_error": "In our tests on 61 crystals, our DFT code and VASP agreed within 0.05 eV on a centre and 1 point on a share nine times in ten, but another choice of orbitals often changes a share by 10 to 60% of itself, and typically moves a centre by 0.1 eV, or by 0.3 for an early metal's d and 0.7 for a metal's p."}, "notes": ["Our DFT code projects the states on free atoms' orbitals, made orthogonal by Löwdin's method, and our own script averages over energy, so counts and shares are approximate.", "A shell's centre is the mean energy of the middle 80% of its filled states, over all its element's atoms, and its marks are the means around their 10% and 90% points. Its count includes its share of the bonds, so a formally empty shell has one too.", "Energies are from the Fermi level, and states are counted down to −17 eV. A shell may have gaps between its marks, so its centre is a mean and needn't be a level. Weight in a distant band can pull a mark far out, and the centre too.", "Densities of states are of both spins, and are converged to about 5%, except beside narrow peaks and in dips. Those at the Fermi level are averaged over about 0.1 eV, so beside a steep edge they take in its tail.", "The rest of the states lies in shells that aren't named, such as most elements' outer s, or in no orbital, as between the atoms. Most metals' empty p shells aren't projected on, so their neighbours' counts and shares take in part of that weight.", "The empty d shell of Ca is projected on for the shares, and not for the counts.", "The d shell of Ca is wide enough to take in part of the neighbours' states, so its weight at the Fermi level can be too high.", "These states are calculated without spin–orbit coupling, which would split Sn 5p."], "values": {"filled_shells": {"Sn 5s": {"electrons_per_atom": 1.7, "centre_eV": -7.39, "lower_mark_eV": -7.8, "upper_mark_eV": -4.9}, "Sn 5p": {"electrons_per_atom": 4.5, "centre_eV": -1.94, "lower_mark_eV": -3.3, "upper_mark_eV": -1.0}}, "states_at_the_fermi_level_per_eV_per_atom": 0.45, "mean_states_per_eV_per_atom_in_ranges_from_the_fermi_level": {"−1.5 to 0 eV": 0.54, "−0.3 to 0 eV": 0.4, "0 to 0.3 eV": 0.53, "0 to 1.5 eV": 0.79}, "shares_at_the_fermi_level_percent": {"Ca 3d": 59, "Sn 5p": 7, "Sn 5s": 1, "the rest": 32}, "states_at_the_fermi_level_per_eV_per_atom_of_its_element": {"Ca 3d": 0.45, "Sn 5s": 0.031, "Sn 5p": 0.16}}, "structure": {"cell": {"a": 5.278, "b": 16.058, "c": 7.194}, "sites": [["Ca", "4c", 0, 0.1973, 0.25], ["Ca", "8f", 0, 0.3894, 0.0092], ["Mg", "4c", 0, 0.9898, 0.25], ["Sn", "4c", 0, 0.8032, 0.25]], "relaxed_in": "r²SCAN", "starting_structure": "a calculated one from the Alexandria database"}, "ground_state": {"method": "r²SCAN", "program": "our DFT code", "energy_above_hull_meV_per_atom": 102, "magnetic_order": "none"}, "notes_on_the_results": {"notes": ["Within 1.5 eV of the Fermi level the density of states, per eV and atom and averaged over about 0.1 eV, is highest (1.33) at +1.45 eV. Within 1.5 eV of the Fermi level it is lowest (0.32) at −0.75 eV."]}, "run_times": {"this_property": ["Our DFT code, r²SCAN single point with density of states, 2 runs (10 atoms, 245 k-points, 1,521-point k-mesh for the density of states): 30 to 32 s each on 16 vCPUs (AMD EPYC).", "Of these, the runs added for the analysis of the shells (methods run: r²SCAN) used 8.0 vCPU-minutes.", "Of these, the runs added for the analysis of the Fermi level (methods run: r²SCAN) used 8.5 vCPU-minutes.", "A calculation may also rest on runs that weren't added for it."]}}